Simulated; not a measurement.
{"formula": "Ba8Bi4O17", "space_group": "Cm", "property": "band gap", "method": {"name": "HSE06, without phonons or spin–orbit coupling, but for the values that name the coupling", "program": "dft", "known_error": "In our tests on 150 semiconductors to which it gave 1 to 4 eV, HSE06 missed the measured gap by 0.3 eV on average, and was up to about 1 eV too narrow in ionic ones."}, "notes": ["The change that spin–orbit coupling makes to the gap is from HSE06 made self-consistent with it.", "Coordinates of k are in the reciprocal axes of the conventional cell."], "structure": {"cell": {"a": 19.806, "b": 8.801, "c": 6.284, "beta": 107.25}, "sites": [["Ba", "2a", 0, 0, 0], ["Ba", "2a", 0.3643, 0, 0.3025], ["Ba", "4b", 0.0205, 0.2381, 0.5123], ["Ba", "4b", 0.1906, 0.2364, 0.1719], ["Ba", "4b", 0.3287, 0.2563, 0.7841], ["Bi", "2a", 0.1789, 0, 0.654], ["Bi", "2a", 0.514, 0, 0.0137], ["Bi", "2a", 0.6747, 0, 0.6546], ["Bi", "2a", 0.8414, 0, 0.3322], ["O", "2a", 0.0905, 0, 0.7785], ["O", "2a", 0.1115, 0, 0.3263], ["O", "2a", 0.25, 0, 0.9777], ["O", "2a", 0.2663, 0, 0.5262], ["O", "2a", 0.459, 0, 0.6763], ["O", "2a", 0.5704, 0, 0.3655], ["O", "2a", 0.6081, 0, 0.94], ["O", "2a", 0.7398, 0, 0.4317], ["O", "2a", 0.7791, 0, 0.9841], ["O", "2a", 0.8899, 0, 0.6787], ["O", "2a", 0.9431, 0, 0.3055], ["O", "4b", 0.1758, 0.2428, 0.6555], ["O", "4b", 0.331, 0.2674, 0.3357], ["O", "4b", 0.4657, 0.1975, 0.0676]], "relaxed_in": "r²SCAN", "starting_structure": "a calculated one from the Alexandria database"}, "values": {"band_gap_eV": 1.9, "gap_type": "direct", "valence_top_at": "zone-boundary point k = (0, 0, 0.5)", "conduction_bottom_at": "zone-boundary point k = (0, 0, 0.5)", "least_direct_gap_eV": 1.9, "band_gap_with_spin_orbit_eV": 1.87, "least_direct_gap_with_spin_orbit_eV": 1.87}, "ground_state": {"method": "r²SCAN", "program": "dft", "energy_above_hull_meV_per_atom": 10, "band_gap_eV": 1.31, "band_gap_with_spin_orbit_eV": 1.29, "magnetic_order": "none"}, "run_times": {"this_property": ["HSE06 single point with band energies (29 atoms, 32 k-points, bands at 3 k-points): 77 s on 32 vCPUs (AMD EPYC).", "HSE06 single point with band energies (29 atoms, 9 k-points, bands at 1 k-point): 34 s on 16 vCPUs (AMD EPYC).", "HSE06+SOC single point with band energies (29 atoms, 9 k-points, bands at 1 k-point): 2.9 min on 32 vCPUs (AMD EPYC).", "Together these used 2.4 vCPU-hours."]}}